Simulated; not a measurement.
{"formula": "Bi2S3", "space_group": "R-3c", "property": "lattice thermal conductivity", "of": {"temperature_K": 300}, "method": {"name": "the phonons' Boltzmann equation with three-phonon, four-phonon and isotope scattering, and wave-like tunnelling between branches, on forces from r²SCAN+rVV10", "program": "The DFT code, phono3py 4.13 and FourPhonon 1.3, with our own scripts for the force constants", "known_error": "In our tests near 300 K, some in PBEsol, crystals that were too anharmonic for this method or had imaginary modes came out at 0.3 to 4 times the measured value."}, "notes": ["Wavevectors q are in the reciprocal axes of the conventional cell.", "The vibrations are calculated without spin–orbit coupling, which can shift them with such heavy atoms.", "The remaining notes are on the crystal's structure and ground state.", "Without spin–orbit coupling, the gap in r²SCAN+rVV10 of a compound of Pb, Bi or Po can be far wider than the real one, as it is in PbTe and Bi₂Te₃.", "With spin–orbit coupling a gap in r²SCAN+rVV10 is usually too narrow, so it needn't be nearer the real one than the gap without."], "caution": "Some of these results are doubtful; see the notes after them.", "values": {"conductivity_W_per_m_K": null}, "structure": {"cell": {"a": 7.13, "c": 18.655}, "sites": [["Bi", "12c", 0, 0, 0.1493], ["S", "18e", 0.2929, 0, 0.25]], "relaxed_in": "r²SCAN+rVV10", "starting_structure": "a calculated one from the Open Quantum Materials Database"}, "ground_state": {"method": "r²SCAN+rVV10", "program": "dft", "energy_above_hull_meV_per_atom": 62, "magnetic_order": "none"}, "notes_on_the_results": {"notes": ["The conductivity isn't settled, since at 300 K the calculated widths of its phonons are on average 8.2% of their frequencies, and we trust this perturbation theory only up to 8%. The fitted force constants give no imaginary phonon.", "The solution itself came to 1.35 W/(m K), as a mean over directions. That and the figures below may be far off, and count as no values. In our tests, crystals that were too anharmonic mostly came out at 0.4 to 0.9 times their measured conductivities, but CuI at 4 times. The force constants were fitted to the forces in 96 randomly displaced supercells, with Born charges found by perturbation theory with r²SCAN.", "By direction, the solution came to 1.28 W/(m K) in the plane of a and b, and 1.49 along c.", "The heat capacity is 1.44 MJ/(m³ K). In displacements as large as classical thermal motion's, the cubic forces are 22% of the harmonic ones. The strongest bonds set that figure, which says little of a loosely held atom. Over all the modes, most of which carry little heat, the phonons' widths are on average 8.2% of their frequencies. Four-phonon collisions make 11% of the scattering of those that carry the heat.", "Half of the heat is carried by phonons below 53 cm⁻¹, and nine tenths below 203, in a spectrum that reaches 292. Half is carried by free paths of over 2.9 nm, in modes that hold 7.7% of the heat capacity. Half is carried by phonons that are faster than 1.7 km/s, and half by those that live longer than 2.0 ps. These medians follow whichever modes still carry the heat, so more scattering can raise them.", "By frequency, in steps of 25 cm⁻¹ from zero, the shares of the heat are 27, 22, 15, 6, 5, 3, 5, 7 and 7%, with 4% above 225. By branch, counted from the lowest at each wavevector, the first 6 carry 13, 15, 14, 2, 2 and 4%, and the other 24 together 51%.", "These are the 8 modes with the largest shares of the heat on this mesh of 1,089 wavevectors, each with its number of equivalent wavevectors, its frequency, speed and lifetime, and their joint share: branch 3 at q = (1/11, 0, 0), ×6, 17 cm⁻¹, 3.4 km/s, 17 ps, 2.8%; branch 2 at q = (1/11, 0, 0), ×6, 9 cm⁻¹, 1.7 km/s, 62 ps, 2.6%; branch 3 at q = (1/11, 0, 1/3), ×6, 27 cm⁻¹, 3.3 km/s, 12 ps, 2.0%; branch 2 at q = (0, 1/11, 1/3), ×6, 11 cm⁻¹, 1.6 km/s, 40 ps, 1.5%; branch 3 at q = (0, 0, 1/3), ×2, 19 cm⁻¹, 3.1 km/s, 22 ps, 1.4%; branch 1 at q = (1/11, 0, 0), ×6, 6 cm⁻¹, 1.3 km/s, 58 ps, 1.4%; branch 3 at q = (0, 1/11, 1/3), ×6, 27 cm⁻¹, 3.1 km/s, 8.9 ps, 1.3%; branch 1 at q = (0, 1/11, 1/3), ×6, 10 cm⁻¹, 1.4 km/s, 36 ps, 1.0%. The modes nearest Γ also stand for the longer waves that the mesh misses, so their shares, and those of the lowest frequencies, depend on the mesh.", "It would be 9% higher without four-phonon scattering, the same with one isotope of each element, and the same by relaxation times, which treat every collision as resisting the flow. Tunnelling between modes gives 32% of it, or 0.43 W/(m K), which is left out of the shares of the heat above. Our own correction for the longest sound waves, which phono3py's mesh samples poorly, gives 5% of the conductivity. In grains of 100 nm, whose walls scatter every phonon, it is 1.24 W/(m K), or 92% as much. That includes 0.43 W/(m K) of tunnelling, which was calculated again with the walls' scattering added to the modes' widths. Of the heat in those grains, tunnelling aside, half is carried below 60 cm⁻¹ and nine tenths below 207, and the lowest three branches carry 35%. With tunnelling, the conductivity within such a grain is 1.19 W/(m K) along a, 1.19 along b and 1.36 along c. Tunnelling isn't calculated again for the mean values without four-phonon scattering and with one isotope of each element, but is held at 0.43 W/(m K).", "By the fitted force constants, the lowest optical mode at Γ is 45 cm⁻¹, moving the atoms mostly along c, with 93% of its kinetic energy on Bi; and the lowest mode of the waves that double the cell, at q = (1/2, 0, 1/2), is 22 cm⁻¹, with 79% of its kinetic energy on Bi and 21% on S. Under 40 cm⁻¹ the fit can be off by tens of cm⁻¹, and can hide a weak instability. A mode can be low because its atoms are heavy, so these shares needn't show which atom is held most loosely.", "At 300 K its phonons are strongly damped. Heat then also shifts their frequencies, which is left out, and can change the value by a third or more.", "A separate calculation of its harmonic spectrum, by frozen waves, found no imaginary mode at its own wavevectors.", "The remaining notes are on the crystal's structure and ground state.", "The crystal lies 62 meV per atom above another structure of this formula, a measured one (COD 9003474) in space group Pnma."]}, "run_times": {"this_property": ["Drawing of randomly displaced supercells: 1 s on 4 vCPUs (AMD EPYC).", "r²SCAN+rVV10 single point, 100 runs: from 6 s (30 atoms, 9 k-points) to 27 s (50 atoms, 6 k-points) on 16 vCPUs, summing to 23 min.", "r²SCAN DFPT permittivity and Born charges with their ground state (10 atoms, 4×4×4 k-mesh, 6×6×6 k-mesh for the density and further k-points of its own for the field's response): 25 s on 16 vCPUs (Intel Xeon).", "phono3py and FourPhonon, phonon Boltzmann transport with three-phonon scattering and randomly sampled four-phonon processes, after a fit of force constants to given forces (10 atoms, 1,089 three-phonon q-points): 4.5 min on 16 vCPUs (Intel Xeon).", "Together these used 7.4 vCPU-hours."]}}